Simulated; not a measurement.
{"formula": "TiCl2", "space_group": "P-3m1", "property": "relaxed structure and ground state", "method": {"name": "PBE0", "program": "dft", "in_general": "The crystal is relaxed with density functional theory in a plane-wave PAW code, using PBE0, a hybrid functional with a quarter of exact exchange, with spin. DFT starts from a learned potential's guess (PET-MAD or PET-OMat) where that lies near the starting structure, and from the starting structure too where the guess goes far. A few collinear magnetic orders are tried wherever a moment survives, and the relaxation keeps the starting symmetry unless such an order lowers it. All this is at 0 K, for perfectly ordered crystals, without zero-point energy, spin–orbit coupling, a Hubbard U or long-range dispersion forces. Here r²SCAN relaxes each crystal first and searches its magnetic orders. PBE0 then relaxes it again on a coarser k-mesh, and its energy is corrected to the usual mesh by the change that r²SCAN shows between the two. In HSE06, where we tested it, that leaves an error of about 2 meV per atom in an insulator, and up to 20 in a metal. Where both functionals give a crystal no moments and a gap of over 0.15 eV, and r²SCAN shows that the coarser mesh displaces its structure, that is corrected in the same way."}, "structure": {"cell": {"a": 3.701, "c": 6.742}, "sites": [["Ti", "1a", 0, 0, 0], ["Cl", "2d", "1/3", "2/3", 0.2062]], "relaxed_in": "PBE0", "starting_structure": "a calculated one from the Materials Project", "before_relaxation": {"space_group": "P-3m1", "cell": {"a": 3.527, "c": 6.824}, "sites": [["Ti", "1a", 0, 0, 0], ["Cl", "2d", "1/3", "2/3", 0.2195]]}}, "values": {"volume_Å3_per_atom": 26.65, "density_g_per_cm3": 2.47, "band_gap_eV": 3.46, "least_direct_gap_eV": 3.69, "magnetic_order": "antiferromagnetic", "net_spin_moment_μB_per_formula_unit": 0.0, "largest_atomic_spin_moment_μB": 1.53}, "measured": ["Measured at an unlisted temperature: a = 3.561 Å and c = 5.875 Å (Wyckoff, Crystal Structures, volume 1, 1963; COD 9009121). The relaxed volume is 24.0% larger. Only the cell is compared, since that entry's coordinates are uncertain."], "notes_on_the_results": {"notes": ["Relaxed TiCl₂: space group P-3m1, 3 atoms in the primitive cell, 26.65 Å³ per atom, 2.47 g/cm³", "Neighbours: Ti has 6 Cl at 2.55 Å [TiCl₆ octahedron, angles 87 to 93°]. Cl has 3 Ti at 2.55 Å. The shortest Ti–Ti distance is 3.70 Å.", "The strongest bonds, judged by their lengths, form layers, and the shortest contact between those is Cl–Cl at 4.50 Å.", "DFT ends in this structure both from the starting structure and from a learned potential's guess.", "Formation energy: −1.853 eV per atom, from ω-Ti (space group P6/mmm; PBE0 puts this form 12 meV per atom lower than hcp Ti) and Cl₂ molecules.", "Magnetism: undecided, since the states that were compared may fill their orbitals differently. The results here are for the one that ends lowest, which is antiferromagnetic, with no net moment. That doubt is from r²SCAN's search. Spins are opposed in 2/3 of the Ti–Ti pairs at 3.70 Å. The spins form alternating (011) layers, 2.9 Å apart. The moments within atomic spheres, whose radii are about 0.4 of each atom's shortest bond and so grow with it, are Ti ±1.53 μB. r²SCAN searched the magnetic orders from 13 collinear starts, and its best with opposed spins was then relaxed in PBE0, as were parallel spins. In PBE0 it lies 37 meV per Ti below them, give or take 12 on these k-meshes. So that difference isn't given as the energy between orders.", "This order strains the crystal by up to 1.1%, which is averaged out in the structure above.", "r²SCAN had relaxed the crystal to 23.13 Å³ per atom.", "Band gap (PBE0): 3.46 eV, indirect. The least direct gap is 3.69 eV. That is in the zone of the magnetic cell, which is twice as large as the crystal's primitive cell and folds its bands. On this structure r²SCAN's gap is 0.94 eV, and its least direct gap is 1.07 eV."]}, "run_times": {"this_calculation": ["r²SCAN single point, 24 runs: from 4 s (3 atoms, 196 k-points, spin-polarised, light settings) to 15 s (6 atoms, 96 k-points, spin-polarised, light settings) on 4 vCPUs, summing to 2.7 min.", "r²SCAN single point (12 atoms, 48 k-points, spin-polarised, light settings): 5 s on 16 vCPUs (AMD EPYC).", "r²SCAN relaxation, 5 runs (3 atoms, spin-polarised): from 6 s (144 k-points, 2 steps) to 24 s (726 k-points, 12 steps) on 4 vCPUs, summing to 64 s.", "r²SCAN relaxation, 4 runs (6 atoms, spin-polarised): from 4 s (135 k-points, 2 steps) to 11 s (135 k-points, 8 steps) on 16 vCPUs (AMD EPYC), summing to 29 s.", "PBE0 single point, 3 runs (spin-polarised): from 11 s (3 atoms, 144 k-points) to 19 s (6 atoms, 48 k-points) on 16 vCPUs, summing to 43 s.", "PBEsol+U single point, 4 runs (spin-polarised): from 3 s (6 atoms, 16 k-points) to 3 s (3 atoms, 36 k-points) on 4 vCPUs (AMD EPYC), summing to 12 s.", "PBEsol+U search for the lowest filling of the orbitals, 2 runs (spin-polarised, light settings): 3 s (3 atoms, 36 k-points) and 4 s (6 atoms, 16 k-points) on 4 vCPUs (AMD EPYC).", "PBE0 single point, 2 runs (spin-polarised): 11 s (3 atoms, 144 k-points) and 61 s (6 atoms, 72 k-points) on 16 vCPUs.", "PBE0 relaxation, 4 runs (spin-polarised): from 9 s (3 atoms, 144 k-points, 2 steps) to 70 s (6 atoms, 72 k-points, 9 steps) on 16 vCPUs (AMD EPYC), summing to 2.2 min.", "r²SCAN single point with band energies, 2 runs (6 atoms, 240 k-points, spin-polarised): 6 s (bands at 108 k-points) and 14 s (bands at 215 k-points) on 16 vCPUs.", "PBE0 single point with band energies (6 atoms, 48 k-points, bands at 8 k-points, spin-polarised): 28 s on 16 vCPUs (Intel Xeon).", "Together these used 1.7 vCPU-hours."]}}